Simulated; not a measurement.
{"title": "InCH₃(g) + H* → InH(CH₃)*, at a surface Ga atom on H-covered GaN(0001)", "sort": "insertion in a surface bond", "process": "epitaxy on GaN from the vapour, or its doping, pretreatment or contamination", "equation": "InCH₃(g) + H* → InH(CH₃)*", "surface": "H-covered GaN(0001): the face that ends in Ga. Three top atoms in four bear H. The site is a surface Ga atom. In the equation, * marks a group on the surface.", "molecules": ["monomethylindium"], "series": [{"series": "insertion in a surface bond, as the reaction changes (crystal: GaN; face: (0001); cover of the other sites: H; at a surface Ga atom, with one top atom in four uncovered)", "what_changes": "the reaction", "here": "InCH₃(g) + H* → InH(CH₃)*"}, {"series": "insertion in a surface bond, as the crystal changes (reaction: InCH₃(g) + H* → InH(CH₃)*; face: (0001); cover of the other sites: H)", "what_changes": "the crystal", "here": "GaN, at a surface Ga atom, with one top atom in four uncovered"}, {"series": "insertion in a surface bond, as the face changes (reaction: InCH₃(g) + H* → InH(CH₃)*; crystal: GaN; cover of the other sites: H)", "what_changes": "the face", "here": "(0001), at a surface Ga atom, with one top atom in four uncovered"}], "method": {"slab": "The slab has 8 atomic layers, and was built at the bulk's r²SCAN+rVV10 lattice constants. Its lowest two layers are held, as is the underside's ending of H on three dangling bonds in four and BF₃ on the fourth. The top's reconstruction and cover were chosen, and weren't tested against others. For this record DFT relaxed all but the 45 held atoms of the slab's 126 (Ga₄₈B₃N₄₈H₁₈F₉), in a periodic cell of 11.01 by 11.01 Å at 120° (1.05 nm²) that is 27.5 Å high.", "dft": "Plane-wave PAW DFT in our DFT code, with a cutoff of 570 eV (around which the plane waves fade out), a 2×2 mesh of k-points shifted from Γ by 0.5 and 0.5 of a step, Gaussian smearing of 0.02 eV and a dipole correction. Each gas is one molecule in a box, at the same cutoff. Structures were converged on r²SCAN+rVV10's own forces, to 0.03 eV/Å unless a doubt says otherwise, by our optimiser, in which a learned potential only chooses the next point. Each energy is then a single point with a search for lower electronic states, magnetic ones included. The values in HSE06-D3(BJ), rev-vdW-DF2, RPBE and ωB97M-V are such single points on r²SCAN+rVV10's structures, and not those methods' own minima or saddles. RPBE has no dispersion term, so can put a state that dispersion binds, as it does a large adsorbed molecule, far too high.", "search": "Paths were searched with the potential PET-MAD (PET-MAD-S 1.6, learned from r²SCAN without spin), with D3(BJ) added. From 1 choice of reacting atoms it relaxed 124 poses with the bonds half made, tried to climb from 23 of them to saddles, and drove the bonds from 26 other starts, and found 22 paths, repeats included. 2 of the lowest paths were then tried in DFT. The record gives one that runs downhill from the gas if there is one, and otherwise the lowest, preferring those without side reactions. Each saddle has a negative curvature in DFT, and was followed down on both sides. A lower path, or another reaction altogether, may exist. Any barrier between the gas and the path's start wasn't searched for in DFT.", "zero_point_terms": "They are harmonic, from the vibrations of 10 atoms at and around the reacting bonds, with all the others held. Each is for r²SCAN+rVV10's own states, and needn't suit a method whose value is between others.", "warnings": "The optimiser's points go through the program's interface for dynamics, which can warn of a trajectory's energy whenever the search jumps to an unrelated structure. A real change of electronic state at a given structure shows against its single point, and is then listed as a doubt."}, "known_errors": ["This sort of step hasn't been checked against measurements. Where 17 of our saddles' energies from the gas were set against experiments, mostly for small molecules on silicon and metals, r²SCAN+rVV10 was off by 0.38 eV on average (70% of their mean size), and too low in 16. On the same structures the error was 0.30 eV (55%) in rev-vdW-DF2, 0.28 eV (51%) in RPBE.", "In 94 random steps of this kind, a second search with two to four times the tries found a path more than 0.1 eV lower, or one with no barrier, in 6, where barriers averaged 1.0 eV. Six slower ones hadn't ended, and neither search can find a mechanism that wasn't among its routes.", "On our structures, mostly of non-metals, VASP's single points repeated 133 of r²SCAN+rVV10's barriers to 0.008 eV on average (1% of their mean size), and 159 reaction energies to 0.012 eV (1%). A finer k-mesh moved such values by under 0.01 eV on average (under 1%), and by 0.17 eV at most.", "Energies are electronic ones, extrapolated to no smearing, with no zero-point, thermal or entropy terms and no spin–orbit coupling. They hold for this slab and coverage, and the slab's size wasn't varied for this case."], "doubts": ["Some of these results are doubtful; see the notes after them."], "reacting_bonds": {"site_and_mechanism": "the In atom enters the Ga–H bond", "bonds_to_form": ["In127–Ga6", "In127–H125"], "bonds_to_break": ["Ga6–H125"]}, "outcome": "Two saddles were found on the path.", "values": [{"quantity": "barrier", "definition": "The energy of saddle 2 less that of the path's start. It's the path's largest rise from a minimum to a later saddle.", "eV": {"r²SCAN+rVV10": 1.71, "HSE06-D3(BJ)": 1.75, "rev-vdW-DF2": 1.56, "RPBE": 1.55, "ωB97M-V": 1.9}, "agreement": "The slab's 4 methods with dispersion span 0.34 eV, or 20% of r²SCAN+rVV10's value.", "zero_point_term_to_add_eV": {"r²SCAN+rVV10": -0.04}}, {"quantity": "saddle's energy from the gas", "definition": "The energy of saddle 2 less that of the reactants apart. It's negative where the saddle lies below the gas's level.", "eV": {"r²SCAN+rVV10": -0.65, "HSE06-D3(BJ)": -0.67, "rev-vdW-DF2": -0.43, "RPBE": 0.16, "ωB97M-V": -0.31}, "agreement": "The slab's 4 methods with dispersion agree on the sign, and span 0.36 eV, or 55% of r²SCAN+rVV10's value. RPBE, without dispersion, has the opposite sign to r²SCAN+rVV10.", "zero_point_term_to_add_eV": {"r²SCAN+rVV10": 0.04}}, {"quantity": "reverse barrier, with further reactions", "definition": "The energy of saddle 2 less that of the path's end. It's the largest such rise on the way back from the path's end. It isn't that of the equation as written, since other bonds have changed too (in the path's end, Ga3–In127, Ga10–C128 and H120–In127 formed, and In127–C128 parted).", "eV": {"r²SCAN+rVV10": 1.56, "HSE06-D3(BJ)": 1.62, "rev-vdW-DF2": 1.38, "RPBE": 1.15, "ωB97M-V": 1.78}, "agreement": "The slab's 4 methods with dispersion span 0.40 eV, or 26% of r²SCAN+rVV10's value.", "zero_point_term_to_add_eV": {"r²SCAN+rVV10": -0.04}}, {"quantity": "adsorption energy", "definition": "The energy of the path's start less that of the reactants apart. It's negative where the gas binds, before it reacts. Only places near the reacting sites were searched.", "eV": {"r²SCAN+rVV10": -2.35, "HSE06-D3(BJ)": -2.42, "rev-vdW-DF2": -1.98, "RPBE": -1.39, "ωB97M-V": -2.21}, "agreement": "The slab's 4 methods with dispersion agree on the sign, and span 0.44 eV, or 19% of r²SCAN+rVV10's value. RPBE, without dispersion, has the same sign as r²SCAN+rVV10.", "zero_point_term_to_add_eV": {"r²SCAN+rVV10": 0.08}}, {"quantity": "reaction energy, with further reactions", "definition": "The energy of the path's end less that of the reactants apart. It's negative where the step releases energy. The product is the minimum in which this path ends, and may not be the lowest. It isn't that of the equation as written, since other bonds have changed too (in the path's end, Ga3–In127, Ga10–C128 and H120–In127 formed, and In127–C128 parted).", "eV": {"r²SCAN+rVV10": -2.21, "HSE06-D3(BJ)": -2.29, "rev-vdW-DF2": -1.81, "RPBE": -1.0, "ωB97M-V": -2.09}, "agreement": "The slab's 4 methods with dispersion agree on the sign, and span 0.48 eV, or 22% of r²SCAN+rVV10's value. RPBE, without dispersion, has the same sign as r²SCAN+rVV10.", "zero_point_term_to_add_eV": {"r²SCAN+rVV10": 0.07}}, {"quantity": "reaction energy to the lowest product found"}], "rate_constants": {"about": "log₁₀ of rates in s⁻¹ over one saddle at one site, by harmonic transition-state theory. Each takes its method's energies, and r²SCAN+rVV10's quantum vibrations of the atoms that the zero-point terms cover, with those under 50 cm⁻¹ raised to that. The spread is that of the methods with dispersion. It isn't the whole error, since tunnelling, other paths, anharmonic motion and the other atoms' entropy are left out. None is given where a barrier is too low for the theory, or from a molecule that the method binds by under 3kT. They haven't been checked against measurements, and aren't rates of growth or etching.", "tables": [{"of": "From the gas over saddle 2. It's for a free site and an ideal gas at 1 Torr, and holds while adsorbed molecules mostly desorb again. None is given where they would mostly fill the site.", "rates": [{"celsius": 700, "log10_per_second": {"r²SCAN+rVV10": null, "HSE06-D3(BJ)": null, "rev-vdW-DF2": 3.8, "RPBE": 0.8, "ωB97M-V": null}}, {"celsius": 900, "log10_per_second": {"r²SCAN+rVV10": null, "HSE06-D3(BJ)": null, "rev-vdW-DF2": 3.6, "RPBE": 1.1, "ωB97M-V": 3.1}}, {"celsius": 1100, "log10_per_second": {"r²SCAN+rVV10": 4.3, "HSE06-D3(BJ)": 4.4, "rev-vdW-DF2": 3.5, "RPBE": 1.4, "ωB97M-V": 3.1}, "spread_in_decades": 1.3}]}, {"of": "From the path's start over saddle 2. The molecule can desorb instead, so this doesn't rank gases by how readily they react.", "rates": [{"celsius": 700, "log10_per_second": {"r²SCAN+rVV10": 4.2, "HSE06-D3(BJ)": 4.0, "rev-vdW-DF2": 5.0, "RPBE": 5.0, "ωB97M-V": 3.2}, "spread_in_decades": 1.8}, {"celsius": 900, "log10_per_second": {"r²SCAN+rVV10": 5.7, "HSE06-D3(BJ)": 5.5, "rev-vdW-DF2": 6.3, "RPBE": 6.4, "ωB97M-V": 4.9}, "spread_in_decades": 1.4}, {"celsius": 1100, "log10_per_second": {"r²SCAN+rVV10": 6.8, "HSE06-D3(BJ)": 6.6, "rev-vdW-DF2": 7.3, "RPBE": 7.4, "ωB97M-V": 6.1}, "spread_in_decades": 1.2}]}]}, "states": {"about": "All of these are r²SCAN+rVV10's, unless a key names another method. An atom's number is its place in the cell, and a bonded neighbour is any atom within about 1.3 times the sum of the covalent radii, which at a saddle can be a mere contact. Energies count from the surface before the step, with any arriving gas far away. An imaginary wavenumber is from DFT's curvature along a direction that the optimiser's model gave, so its size is a lower limit. Stiff vibrations are the harmonic ones above 1300 cm⁻¹, of the atoms around the reacting bonds alone. A slab's gap and edges are those of the whole thin slab at its k-points, surface states and underside included, so they aren't the material's own. Those points omit Γ, so they can overstate even the slab's gap, and serve only to compare states. Where a molecule has no bound empty level, its LUMO is a state of its box. The dipole is the whole cell's, and is positive where its positive end is on top.", "in_order": [{"state": "the surface before the step", "is": "a minimum", "lengths_Å": {"Ga6–H125": 1.55}, "stiff_vibrations_per_cm": [1991], "bonded_neighbours_Å": {"Ga6": "H125 1.55, N17 1.96, N16 1.98, N20 1.99", "H125": "Ga6 1.55"}, "bader_charges_e": {"Ga6": 1.49, "H125": -0.37}, "gap_eV": {"r²SCAN+rVV10": 3.24, "HSE06-D3(BJ)": 4.14}, "band_edges_from_the_vacuum_eV": {"r²SCAN+rVV10": {"highest_filled": -7.14, "lowest_empty": -3.9}, "HSE06-D3(BJ)": {"highest_filled": -7.67, "lowest_empty": -3.53}}, "dipole_e_Å": 0.63}, {"state": "the arriving gas", "is": "a molecule of InCH₃", "stiff_vibrations_per_cm": [1430, 1431, 2988, 3074, 3076], "bonded_neighbours_Å": {"In127": "C128 2.23"}, "bader_charges_e": {"In127": 0.51}, "homo_lumo_gap_eV": {"r²SCAN+rVV10": 2.76, "HSE06-D3(BJ)": 3.22}}, {"state": "the path's start", "is": "a minimum", "energy_eV": -2.35, "lengths_Å": {"In127–Ga6": 4.01, "In127–H125": 3.34, "Ga6–H125": 1.56}, "stiff_vibrations_per_cm": [1445, 1448, 1915, 3046, 3140, 3147], "bonded_neighbours_Å": {"Ga6": "H125 1.56, N20 1.96, N17 1.97, N16 1.98", "H125": "Ga6 1.56", "In127": "C128 2.15, Ga10 2.61, Ga7 3.33"}, "bader_charges_e": {"Ga6": 1.5, "H125": -0.4, "In127": 0.8, "sum over the atoms from the gas": 0.49}, "gap_eV": {"r²SCAN+rVV10": 2.96, "HSE06-D3(BJ)": 3.67}, "dipole_e_Å": 1.11, "other_bonds_since_the_reactants": "Ga7–In127 and Ga10–In127 formed"}, {"state": "saddle 1", "is": "a saddle", "energy_eV": -2.32, "lengths_Å": {"In127–Ga6": 3.63, "In127–H125": 2.74, "Ga6–H125": 1.59}, "angles_deg": {"H125–Ga6–In127": 45, "Ga6–H125–In127": 112}, "imaginary_wavenumber_per_cm": 28, "stiff_vibrations_per_cm": [1445, 1446, 1798, 3046, 3138, 3144], "bonded_neighbours_Å": {"Ga6": "H125 1.59, N20 1.95, N17 1.96, N16 1.97", "H125": "Ga6 1.59", "In127": "C128 2.15, H120 2.19, Ga10 2.60"}, "bader_charges_e": {"Ga6": 1.52, "H125": -0.43, "In127": 0.8, "sum over the atoms from the gas": 0.48}, "gap_eV": {"r²SCAN+rVV10": 3.01, "HSE06-D3(BJ)": 3.72}, "dipole_e_Å": 1.14, "other_bonds_since_the_reactants": "Ga10–In127 and H120–In127 formed"}, {"state": "intermediate 1", "is": "a minimum", "energy_eV": -2.35, "lengths_Å": {"In127–Ga6": 3.34, "In127–H125": 2.28, "Ga6–H125": 1.62}, "other_bonds_since_the_reactants": "Ga7–In127 and Ga10–In127 formed"}, {"state": "saddle 2", "is": "a saddle", "energy_eV": -0.65, "lengths_Å": {"In127–Ga6": 2.82, "In127–H125": 1.74, "Ga6–H125": 3.35}, "angles_deg": {"H125–Ga6–In127": 31, "Ga6–H125–In127": 57}, "imaginary_wavenumber_per_cm": 74, "stiff_vibrations_per_cm": [1441, 1450, 1703, 3054, 3152, 3162], "bonded_neighbours_Å": {"Ga6": "N20 1.94, N17 1.94, N16 1.98, In127 2.82", "H125": "In127 1.74", "In127": "H125 1.74, C128 2.18, Ga6 2.82, Ga10 2.85, Ga7 3.25"}, "bader_charges_e": {"Ga6": 1.33, "H125": -0.32, "In127": 0.67, "sum over the atoms from the gas": 0.38}, "gap_eV": {"r²SCAN+rVV10": 1.98, "HSE06-D3(BJ)": 2.53}, "dipole_e_Å": 0.81, "other_bonds_since_the_reactants": "Ga7–In127 and Ga10–In127 formed"}, {"state": "the path's end", "is": "a minimum", "energy_eV": -2.21, "lengths_Å": {"In127–Ga6": 2.62, "In127–H125": 1.72, "Ga6–H125": 4.33}, "stiff_vibrations_per_cm": [1448, 1459, 1792, 3014, 3087, 3104], "bonded_neighbours_Å": {"Ga6": "N20 1.94, N16 1.96, N17 1.97, In127 2.62", "H125": "In127 1.72", "In127": "H125 1.72, H120 2.12, Ga6 2.62, Ga3 3.33"}, "bader_charges_e": {"Ga6": 1.28, "H125": -0.31, "In127": 0.76, "sum over the atoms from the gas": 0.32}, "gap_eV": {"r²SCAN+rVV10": 3.19, "HSE06-D3(BJ)": 3.91}, "dipole_e_Å": 0.98, "other_bonds_since_the_reactants": "Ga3–In127, Ga10–C128 and H120–In127 formed, and In127–C128 parted"}]}, "structures": {"about": "Positions in Å of the reacting groups and the atoms that hold them, with the vacuum along +z. The slab is periodic in its plane, so two bonded atoms may be printed a cell apart. The minima and saddles are r²SCAN+rVV10's.", "the path's start": "Ga3 0.93 1.61 16.52; Ga6 3.66 3.21 16.50; Ga7 0.95 4.78 16.39; Ga10 3.66 6.35 16.41; N16 4.60 1.61 15.77; N17 1.84 3.18 15.76; N20 4.59 4.77 15.76; H120 1.08 4.94 18.00; H125 3.64 3.22 18.06; In127 2.64 6.31 18.81; C128 1.98 6.23 20.85; H129 0.91 6.46 20.90; H130 2.16 5.23 21.24; H131 2.53 6.96 21.45", "saddle 1": "Ga3 0.93 1.61 16.51; Ga6 3.66 3.22 16.47; Ga7 0.95 4.78 16.38; Ga10 3.66 6.35 16.40; N16 4.59 1.62 15.78; N17 1.84 3.17 15.75; N20 4.60 4.76 15.74; H120 1.09 4.87 18.00; H125 3.60 3.34 18.05; In127 2.86 5.86 18.83; C128 2.32 5.54 20.88; H129 1.34 5.98 21.06; H130 2.27 4.47 21.06; H131 3.05 6.00 21.54", "saddle 2": "Ga3 0.93 1.60 16.52; Ga6 3.64 3.31 16.39; Ga7 0.92 4.77 16.45; Ga10 3.65 6.25 16.36; N16 4.56 1.65 15.83; N17 1.81 3.18 15.74; N20 4.67 4.76 15.62; H120 1.02 4.77 18.05; H125 3.06 3.32 19.69; In127 3.20 4.78 18.76; C128 3.18 6.51 20.09; H129 2.23 7.03 19.96; H130 3.28 6.15 21.11; H131 4.00 7.19 19.84", "the path's end": "Ga3 0.94 1.62 16.40; Ga6 3.65 3.20 16.43; Ga7 0.95 4.76 16.37; Ga10 3.67 6.36 16.54; N16 4.60 1.61 15.77; N17 1.83 3.18 15.67; N20 4.59 4.76 15.78; H120 1.04 4.54 18.00; H125 2.00 3.30 20.43; In127 2.55 3.28 18.80; C128 3.66 6.35 18.52; H129 2.65 6.25 18.92; H130 4.30 5.56 18.92; H131 4.06 7.29 18.90"}, "notes_on_the_results": {"doubts": ["By the path's end, Ga3–In127, Ga10–C128 and H120–In127 formed, and In127–C128 parted too. The equation doesn't show that, and the energies include it."]}, "run_times": ["relaxations with the learned potential PET-MAD and D3(BJ) (126 atoms): 36 s on 8 vCPUs (AMD EPYC).", "search for the step's paths with the learned potential PET-MAD and D3(BJ) (131 atoms): 3,421 s on 16 vCPUs (Intel Xeon).", "r²SCAN+rVV10 relaxation in our DFT code, with the learned potential PET-MAD choosing the steps, 6 runs (126 to 131 atoms): 61 to 216 s each on 16 vCPUs (AMD EPYC, Intel Xeon, Intel Xeon 6975P-C).", "r²SCAN+rVV10 single point in our DFT code, with a search for lower electronic states, 11 runs (126 to 131 atoms): 111 to 386 s each on 16 vCPUs (AMD EPYC, Intel Xeon).", "r²SCAN+rVV10 relaxation of a molecule in our DFT code, with the learned potential PET-MAD choosing the steps (5 atoms): 23 s on 8 vCPUs (AMD EPYC).", "r²SCAN+rVV10 single point of a molecule in our DFT code, with a search for lower electronic states (5 atoms): 34 s on 8 vCPUs (AMD EPYC).", "r²SCAN+rVV10 search for saddles and their ends in our DFT code, with the learned potential PET-MAD choosing the steps (131 atoms): 3,897 s on 16 vCPUs (Intel Xeon 6975P-C).", "search for the lowest product with the learned potential PET-MAD and D3(BJ) (131 atoms): 610 s on 16 vCPUs (AMD EPYC).", "rev-vdW-DF2 single point in our DFT code, with a search for lower electronic states, 2 runs (126 to 131 atoms): 79 to 175 s each on 16 vCPUs (AMD EPYC, Intel Xeon).", "RPBE single point in our DFT code, with a search for lower electronic states, 2 runs (126 to 131 atoms): 74 to 97 s each on 16 vCPUs (AMD EPYC).", "HSE06-D3(BJ) single point in our DFT code, with a search for lower electronic states (131 atoms): 28 s on one H100.", "ωB97M-V single point in our DFT code, with a search for lower electronic states (131 atoms): 64 s on one H100.", "rev-vdW-DF2 single point of a molecule in our DFT code, with a search for lower electronic states (5 atoms): 37 s on 8 vCPUs (Intel Xeon).", "RPBE single point of a molecule in our DFT code, with a search for lower electronic states (5 atoms): 22 s on 8 vCPUs (Intel Xeon).", "HSE06-D3(BJ) single point of a molecule in our DFT code, with a search for lower electronic states (5 atoms): 44 s on 8 vCPUs (Intel Xeon).", "ωB97M-V single point of a molecule in our DFT code, with a search for lower electronic states (5 atoms): 108 s on 8 vCPUs (Intel Xeon).", "HSE06-D3(BJ) single point in our DFT code, with a search for lower electronic states (126 atoms): 25 s on one H200.", "ωB97M-V single point in our DFT code, with a search for lower electronic states (126 atoms): 67 s on one H200.", "rev-vdW-DF2 single points on 4 structures in our DFT code, with a search for lower electronic states (131 atoms): 608 s on 16 vCPUs (AMD EPYC).", "RPBE single points on 4 structures in our DFT code, with a search for lower electronic states (131 atoms): 530 s on 16 vCPUs (Intel Xeon).", "HSE06-D3(BJ) single points on 4 structures in our DFT code, with a search for lower electronic states (131 atoms): 6,818 s on 16 vCPUs (Intel Xeon).", "a run of our DFT code that needed more memory (131 atoms): 3,635 s on 16 vCPUs (Intel Xeon).", "ωB97M-V single points on 4 structures in our DFT code, with a search for lower electronic states (131 atoms): 9,833 s on 32 vCPUs (Intel Xeon).", "r²SCAN+rVV10 force constants by finite differences in our DFT code, 5 runs (126 to 131 atoms): 372 to 2,469 s each on 16 vCPUs (AMD EPYC, Intel Xeon).", "r²SCAN+rVV10 force constants by finite differences in our DFT code (5 atoms): 134 s on 8 vCPUs (Intel Xeon)."]}